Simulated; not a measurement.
{"formula": "Ca2CoTe4O10Cl2", "space_group": "P-1", "property": "magnetic ground state among collinear orders", "method": {"name": "r²SCAN+U (U = 2.3 eV on Co)", "program": "dft", "known_error": "On oxides and halides with a U in our tests, it told rightly whether a magnet has a net moment or is an antiferromagnet in 158 of 184, missed measured ordered moments by 0.3 μB on average, and gave an order to 10 of 11 that really have none. Its competing phases and elements may have used any of our builds. Put on one zero, their energies agreed within 0.13 meV per atom in nine of ten, but about one magnetic run in fifty ended in another state."}, "notes": ["The moments are spins alone, and a site's is that within a sphere whose radius is about 0.4 of its atom's shortest bond.", "A label such as O1 counts that element's sites, in the structure's order.", "The values with spin–orbit coupling rest on a further run, with no atom moved and the spins started along c. All the others leave it out.", "In our tests on oxides, the gap in r²SCAN with a U missed measured ones by 0.5 eV on average, and was about as often too wide as too narrow."], "caution": "Some of these results are doubtful; see the notes after them.", "values": {"magnetic_order": "antiferromagnetic", "kind_of_order_is_decided_in_this_method": true, "net_moment_μB_per_formula_unit": 0.0, "site_moments_μB": {"Co": [2.57, -2.57], "O1": [0.03, -0.03]}, "with_spin_orbit": {"sizes_of_spin_moments_μB": {"Co": 2.57}}, "without_it_on_the_same_k_points": {"sizes_of_spin_moments_μB": {"Co": 2.57}}, "list_of_orders": [{"order": "the ground state's order (spins opposed in all of the Co–Co pairs at 5.51 Å, all at 7.19 Å and none at 8.80 Å)", "energy_meV_per_magnetic_atom": -2.1}, {"order": "spins opposed in all of the Co–Co pairs at 5.51 Å, all at 7.19 Å and all at 8.80 Å", "energy_meV_per_magnetic_atom": -2.1}, {"order": "spins opposed in all of the Co–Co pairs at 5.51 Å, none at 7.19 Å and none at 8.80 Å", "energy_meV_per_magnetic_atom": -1.9}, {"order": "spins opposed in all of the Co–Co pairs at 5.51 Å, none at 7.19 Å and all at 8.80 Å", "energy_meV_per_magnetic_atom": -1.8}, {"order": "parallel spins", "energy_meV_per_magnetic_atom": 0}]}, "structure": {"cell": {"a": 5.512, "b": 7.192, "c": 8.796, "alpha": 70.18, "beta": 79.49, "gamma": 77.34}, "sites": [["Ca", "2i", 0.1681, 0.1002, 0.6044], ["Co", "1a", 0, 0, 0], ["Te", "2i", 0.3901, 0.5837, 0.6479], ["Te", "2i", 0.3906, 0.1815, 0.1139], ["Cl", "2i", 0.1061, 0.6283, 0.1499], ["O", "2i", 0.1142, 0.0531, 0.1853], ["O", "2i", 0.1658, 0.7964, 0.5412], ["O", "2i", 0.3335, 0.3986, 0.5253], ["O", "2i", 0.3515, 0.0431, 0.8693], ["O", "2i", 0.449, 0.179, 0.3263]], "relaxed_in": "r²SCAN+U (U = 2.3 eV on Co)", "starting_structure": "a calculated one from the Open Quantum Materials Database"}, "ground_state": {"method": "r²SCAN+U", "program": "dft", "energy_above_hull_meV_per_atom": 0}, "notes_on_the_results": {"notes": ["By their coarse meshes of k-points, the list's energies can be several meV off.", "Spins are opposed in all of the Co–Co pairs at 5.51 Å and in all at 7.19 Å. The spins form alternating (110) layers, 4.6 Å apart.", "This is the lowest state found from nine collinear starts. The list's distances and energies, per Co, are from rougher runs with fewer k-points, on the structure relaxed from parallel spins. With the full k-points, and relaxed only where that promised a gain, this state lies 2.1 meV per Co below parallel spins. Relaxing this order promised next to no gain, so its structure is the one to which the parallel start relaxed. The list leaves out further states, from −0.1 up.", "The electrons with a U may settle in several states, and this is the lowest that a search found in this cell."]}}